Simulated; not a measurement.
{"formula": "Tl3AsSe3", "space_group": "R3m", "property": "relaxed structure and ground state", "method": {"name": "PBE0", "program": "dft", "in_general": "The crystal is relaxed with density functional theory in a plane-wave PAW code, using PBE0, a hybrid functional with a quarter of exact exchange, with spin. DFT starts from a learned potential's guess (PET-MAD or PET-OMat) where that lies near the starting structure, and from the starting structure too where the guess goes far. A few collinear magnetic orders are tried wherever a moment survives, and the relaxation keeps the starting symmetry unless such an order lowers it. All this is at 0 K, for perfectly ordered crystals, without zero-point energy, spin–orbit coupling, a Hubbard U or long-range dispersion forces. Here r²SCAN relaxes each crystal first and searches its magnetic orders. PBE0 then relaxes it again on a coarser k-mesh, and its energy is corrected to the usual mesh by the change that r²SCAN shows between the two. In HSE06, where we tested it, that leaves an error of about 2 meV per atom in an insulator, and up to 20 in a metal. Where both functionals give a crystal no moments and a gap of over 0.15 eV, and r²SCAN shows that the coarser mesh displaces its structure, that is corrected in the same way.", "caveats": ["Spin–orbit coupling, which is left out, may narrow this gap. In our tests on 202 insulators with thallium, pooled over methods from PBE and r²SCAN to hybrids and G₀W₀, it took 0.15 eV off the gap in the median, and up to 1.0."]}, "values": {"volume_Å3_per_atom": 30.75, "density_g_per_cm3": 7.14, "formation_energy_eV_per_atom": -0.361, "band_gap_eV": 2.01, "least_direct_gap_eV": 2.01, "magnetic_order": "none"}, "structure": {"cell": {"a": 10.152, "c": 7.235}, "sites": [["Tl", "9b", 0.1334, 0.8666, 0], ["As", "3a", 0, 0, 0.5816], ["Se", "9b", 0.1228, 0.8772, 0.4393]], "relaxed_in": "PBE0", "starting_structure": "a calculated one from the Materials Project", "before_relaxation": {"space_group": "R3m", "cell": {"a": 10.11, "c": 7.133}, "sites": [["Tl", "9b", 0.1321, 0.8679, 0], ["As", "3a", 0, 0, 0.5914], ["Se", "9b", 0.1235, 0.8765, 0.4455]]}}, "notes_on_the_results": {"notes": ["Relaxed Tl₃AsSe₃: space group R3m, 7 atoms in the primitive cell, 30.75 Å³ per atom, 7.14 g/cm³", "Neighbours: Tl has 5 Se (2 at 3.17, 1 at 3.18 and 2 at 3.64 Å) [1 more Se at 4.06 Å]. As has 3 Se at 2.39 Å [AsSe₃ trigonal pyramid]. Se has 1 As at 2.39 Å and 5 Tl (2 at 3.17, 1 at 3.18 and 2 at 3.64 Å). The shortest Tl–As distance is 3.83 Å and Tl–Tl 3.93 Å.", "Formation energy: −0.361 eV per atom, from hcp Tl (space group P6_3/mmc), grey As (space group R-3m) and trigonal Se (space group P3_121).", "Magnetism: no moments.", "r²SCAN had relaxed the crystal to 30.14 Å³ per atom.", "Band gap (PBE0): 2.01 eV, direct, at the zone-boundary point k = (0, 1, 0.5). Spin–orbit coupling, which is left out, may narrow this gap. In our tests on 202 insulators with thallium, pooled over methods from PBE and r²SCAN to hybrids and G₀W₀, it took 0.15 eV off the gap in the median, and up to 1.0. On this structure r²SCAN's gap is 1.13 eV, and direct. Here k is in the reciprocal axes of the conventional cell."]}, "run_times": {"this_calculation": ["r²SCAN single point, 5 runs (7 atoms): from 5 s (3×3×3 k-mesh) to 30 s (54 k-points, spin-polarised) on 4 vCPUs, summing to 65 s.", "r²SCAN relaxation, 4 runs (7 atoms): from 35 s (54 k-points, 8 steps) to 70 s (6×6×6 k-mesh, 9 steps) on 4 vCPUs, summing to 3.4 min.", "PBE0 relaxation (7 atoms, 3×3×3 k-mesh, 8 steps): 90 s on 16 vCPUs (AMD EPYC).", "PBE0 single point (7 atoms, 3×3×3 k-mesh): 22 s on 16 vCPUs (Intel Xeon).", "r²SCAN single point with band energies, 2 runs (7 atoms, 54 k-points): 14 s (bands at 28 k-points) and 17 s (bands at 38 k-points) on 4 vCPUs (Intel Xeon).", "PBE0 single point with band energies (7 atoms, 80 k-points, bands at 3 k-points): 5.8 min on 16 vCPUs (AMD EPYC).", "Together these used 2.4 vCPU-hours."]}}